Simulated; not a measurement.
{"formula": "Mn3CuN", "space_group": "Pm-3m", "property": "plasma frequency and Fermi velocity", "method": {"name": "r²SCAN", "program": "The DFT code and BoltzTraP2 26.3.1", "known_error": "In our tests on 28 metals, its plasma frequencies missed the measured ones by 13% in the median and were mostly too high, most of all in the magnets Fe and FeSn, at 1.7 and 2.6 times the measured."}, "notes": ["BoltzTraP2 interpolated the bands from 330 irreducible k-points. The sums over the Fermi surface are at 300 K, without spin–orbit coupling. The plasma frequency is Drude's, unscreened. All electrons are taken to have one mean free path λ, which isn't calculated. Correlations that make electrons heavier are left out.", "These are the figures of the magnetic order that is given, and can change much with that order.", "The remaining notes are on the crystal's structure and ground state.", "r²SCAN can give a metal moments that are too large, or that the real one lacks, and can choose the wrong order.", "r²SCAN's large moments on Mn made several metals' volumes over 5% too large in our tests."], "caution": "The crystal's structure or ground state is in some doubt; see the notes after the results.", "values": {"plasma_frequency_eV": 3.21, "rms_fermi_velocity_1e5_m_per_s": 4.06, "resistivity_times_mean_free_path_1e-16_ohm_m2": 20.8, "spin_polarisation_of_current_percent": 46}, "structure": {"cell": {"a": 3.936}, "sites": [["Mn", "3c", 0, 0.5, 0.5], ["Cu", "1a", 0, 0, 0], ["N", "1b", 0.5, 0.5, 0.5]], "relaxed_in": "r²SCAN", "starting_structure": "a calculated one from the Materials Project"}, "ground_state": {"method": "r²SCAN", "program": "dft", "energy_above_hull_meV_per_atom": 24, "magnetic_order": "ferromagnetic", "kind_of_order_is_decided_in_this_method": false}, "notes_on_the_results": {"notes": ["The mean plasma frequency is 2.75 eV for the majority spin and 1.67 eV for the minority spin, which add in squares. In these sums the two spins have 0.14 and 0.15 states per eV and atom, with root-mean-square velocities of 5.05 and 2.90 × 10⁵ m/s. With one relaxation time, the current's spin polarisation is 46%, in favour of the majority spin.", "The remaining notes are on the crystal's structure and ground state.", "Learned potentials relaxed some other structures of this formula and put them higher, and DFT didn't calculate them, so one may still be lower.", "The magnetic order is undecided, since the lowest states are too close to rank with confidence."]}, "run_times": {"this_property": ["r²SCAN single point with band energies, 2 runs (5 atoms, 2,048 k-points, spin-polarised): 13 s (bands at 60 k-points) and 47 s (bands at 140 k-points) on 4 vCPUs.", "r²SCAN single point with band energies, 3 runs (5 atoms, 2,048 k-points, spin-polarised): from 8 s (bands at 320 k-points) to 12 s (bands at 330 k-points) on 16 vCPUs (AMD EPYC), summing to 29 s.", "BoltzTraP2, band interpolation and Boltzmann transport, 3 runs (5 atoms, 8 bands): from 9 s (140 irreducible k-points) to 13 s (60 irreducible k-points) on 4 vCPUs, summing to 31 s.", "Together these used 14 vCPU-minutes."]}}